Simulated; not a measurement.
{"formula": "Sr2CaSn5", "space_group": "Cmcm", "property": "surface energy and work function", "of": {"face": "(1 1 1)", "termination": "Ca, with Sr at 0.58 Å beneath it as cut"}, "method": {"name": "r²SCAN on a slab", "program": "dft", "known_error": "In our r²SCAN tests, work functions were 0.2 eV too low on average and up to 0.7 (37 faces of 16 crystals), and five elements' mean surface energies within 21% of measurement; compounds' are untested."}, "notes": ["The surface stress is rough: in our test on one face of a metal, it went from 0.8 to 1.9 N/m with the mesh and the thickness.", "The cut breaks 11.6 Sr–Sn (3.40 to 3.65 Å), 7.0 Ca–Sn (3.23 to 3.41 Å) and 1.2 Sn–Sn (3.30 Å) bonds per nm², for the two new faces together.", "The slab is bare and stoichiometric. A learned potential (PET-OMat) chose its cut and starting positions, from which r²SCAN relaxed it. A reconstruction may have been missed, and no other thickness was tried.", "The values leave out spin–orbit coupling."], "structure": {"cell": {"a": 10.621, "b": 8.553, "c": 10.745}, "sites": [["Sr", "8e", 0.2018, 0, 0], ["Ca", "4c", 0, 0.3486, 0.25], ["Sn", "4c", 0, 0.959, 0.25], ["Sn", "8f", 0, 0.3174, 0.5499], ["Sn", "8g", 0.1988, 0.7107, 0.25]], "relaxed_in": "r²SCAN", "starting_structure": "a calculated one from the Materials Project", "slab": {"atoms": 32, "thickness_A": 11.3, "surface_cell": {"a": 6.82, "b": 12.73, "gamma": 83.4}}}, "values": {"surface_energy_J_per_m2": 0.49, "work_function_eV": 3.11, "tensile_surface_stress_averaged_over_directions_N_per_m": 0.4, "outer_atoms_move_out_from_slab_middle_A": {"Ca": -0.57}}, "ground_state": {"method": "r²SCAN", "program": "dft", "energy_above_hull_meV_per_atom": 36, "magnetic_order": "none"}, "run_times": {"this_property": ["The learned potential PET-OMat, first guess at the structure, which DFT may not use (16 atoms): 10 s on 4 vCPUs (AMD EPYC).", "The learned potential PET-OMat, screening and relaxations of candidate slabs, 3 runs (at most 112 atoms): from 56 s (1 face) to 4.5 min (14 faces) on 16 vCPUs, summing to 6.7 min.", "r²SCAN relaxation in a fixed cell, 5 runs (cell with vacuum): from 32 s (16 atoms, 36 k-points, 5 steps) to 4.1 min (32 atoms, 24 k-points, 8 steps) on 16 vCPUs, summing to 9.4 min.", "r²SCAN single point, 8 runs: from 34 s (16 atoms, 64 k-points, cell with vacuum) to 2.4 min (32 atoms, 42 k-points, cell with vacuum) on 16 vCPUs, summing to 13 min.", "r²SCAN single point (16 atoms, 448 k-points): 60 s on 4 vCPUs (Intel Xeon 6975P-C).", "r²SCAN single point with band energies (16 atoms, 64 k-points, bands at 13 k-points, cell with vacuum): 55 s on 16 vCPUs (Intel Xeon).", "Together these used 8.0 vCPU-hours.", "These runs were for 5 cuts of its faces together."]}}